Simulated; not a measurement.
{"formula": "Cs3KIn2Cl6", "space_group": "C2/m", "property": "relaxed structure and formation energy", "method": {"name": "r²SCAN+rVV10", "program": "dft"}, "notes": ["A learned potential took the relaxation's first steps, and DFT finished it. No distortion of lower symmetry was looked for, except any that an order of spins or orbitals brings, so the crystal may be unstable against one.", "The hull is built from a list of measured and predicted phases of these elements, in the same method. Most of those were relaxed by a learned potential and then loosely by DFT, which in a few left the potential's cell as it was.", "A label such as Cs1 counts that element's sites, in the structure's order.", "The formation energy is relative to bcc Cs, bcc K, fcc In and Cl₂ molecules.", "Our list of phases has no other structure of this formula, so none was compared.", "The gap of a halide in r²SCAN+rVV10 is typically 25 to 35% too narrow, by our tests."], "values": {"formation_energy_eV_per_atom": -1.827, "energy_above_hull_meV_per_atom": 98, "cohesive_energy_eV_per_atom": 3.2, "band_gap_eV": 3.23, "gap_is_direct": false, "least_direct_gap_eV": 3.25, "density_g_per_cm3": 3.39, "volume_Å3_per_atom": 35.92, "magnetic_order": "none", "dimensions_of_bonding": 3, "is_polar": false, "nearest_neighbours_Å": {"K–Cl": 3.14, "In–Cl": 3.2, "Cs–Cl": 3.41}, "neighbours": {"Cs1": "6 Cl (4 at 3.42 and 2 at 3.44 Å) [CsCl₆ octahedron, angles 85 to 95°]", "Cs2": "6 Cl (2 at 3.41, 2 at 3.42 and 2 at 3.43 Å) [CsCl₆ octahedron, angles 85 to 95°]", "K": "6 Cl (4 at 3.14 and 2 at 3.16 Å) [KCl₆ octahedron, angles 86 to 94°]", "In": "6 Cl (2 at 3.20 and 4 at 3.21 Å) [InCl₆ octahedron, angles 84 to 95°]", "Cl1": "1 K at 3.16 Å, 2 In at 3.21 Å and 3 Cs (2 at 3.42 and 1 at 3.44 Å)", "Cl2": "1 K at 3.14 Å, 2 In at 3.20 and 3.21 Å and 3 Cs (1 at 3.41, 1 at 3.42 and 1 at 3.43 Å)"}, "lowest_mixture_of_other_formulas": [{"formula": "Cs3InCl6", "space_group": "Pbcm", "share_of_atoms": 0.556, "formation_energy_eV_per_atom": -2.076, "structure_is_by_analogy": true}, {"formula": "CsCl", "space_group": "Pm-3m", "share_of_atoms": 0.167, "formation_energy_eV_per_atom": -2.341, "structure_is_from": "the Materials Project"}, {"formula": "KCl", "space_group": "Fm-3m", "share_of_atoms": 0.167, "formation_energy_eV_per_atom": -2.288, "structure_is_from": "the Materials Project"}, {"formula": "In", "share_of_atoms": 0.111}], "energy_above_that_mixture_meV_per_atom": 98}, "structure": {"cell": {"a": 8.125, "b": 14.045, "c": 8.021, "beta": 109.63}, "sites": [["Cs", "2a", 0, 0, 0], ["Cs", "4g", 0, 0.3295, 0], ["K", "2d", 0, 0.5, 0.5], ["In", "4h", 0, 0.1657, 0.5], ["Cl", "4i", 0.2485, 0, 0.7266], ["Cl", "8j", 0.2372, 0.336, 0.7207]], "relaxed_in": "r²SCAN+rVV10", "before_relaxation": {"source": "a calculated one from the Alexandria database", "space_group": "C2/m", "cell": {"a": 8.277, "b": 14.341, "c": 8.231, "beta": 109.54}, "sites": [["Cs", "2a", 0, 0, 0], ["Cs", "4g", 0, 0.3313, 0], ["K", "2d", 0, 0.5, 0.5], ["In", "4h", 0, 0.166, 0.5], ["Cl", "4i", 0.2455, 0, 0.7274], ["Cl", "8j", 0.2403, 0.3349, 0.7251]]}}, "notes_on_the_results": {"notes": ["Through its 6 Cl, In shares edges with 3 In. That count leaves out Cs and K.", "No moments survive from a start with parallel spins.", "The band gap is indirect, from a point near k = (0.13, 0, −0.26) to the zone-boundary point k = (0, 0, 0.5). At their nearest, the two edges' k-points lie 0.26 Å⁻¹ apart. The least direct gap lies at the zone-boundary point k = (0, 0, 0.5). Here k is in the reciprocal axes of the conventional cell."], "on_the_method": {"known_error": "On compounds with a large volume per atom in our tests, it missed measured formation enthalpies by 0.06 eV per atom and volumes by 1.7% on average. Its competing phases and elements may have used any of our builds. Put on one zero, their energies agreed within 0.13 meV per atom in nine of ten, but about one magnetic run in fifty ended in another state."}}, "run_times": {"relaxation_and_ground_state": ["The learned potential PET-MAD, first guess at the structure, which DFT may not use (12 atoms): 11 s on 4 vCPUs (Intel Xeon).", "r²SCAN+rVV10 single point (12 atoms, 3×3×3 k-mesh, spin-polarised): 24 s on 4 vCPUs (Intel Xeon).", "r²SCAN+rVV10 relaxation, 2 runs (12 atoms): 8 s (3×3×3 k-mesh, 6 steps) and 12 s (96 k-points, 2 steps) on 16 vCPUs.", "r²SCAN+rVV10 single point with band energies, 2 runs (12 atoms, 3×3×3 k-mesh): 9 s (bands at 33 k-points) and 12 s (bands at 77 k-points) on 16 vCPUs.", "r²SCAN+rVV10 single point with band energies (12 atoms, 3×3×3 k-mesh, bands at 17 k-points): 20 s on 4 vCPUs (Intel Xeon).", "Together these used 15 vCPU-minutes."]}}